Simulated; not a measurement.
{"material": "amorphous Nb₂₅Zr₂₃Te₅₂ oxide", "family": "optical oxide films and glasses", "design": {"base": "Te", "second": "Zr", "second_percent": 23, "third": "Nb", "third_percent": 25, "fourth": null, "fourth_percent": 0}, "nominal_atomic_percent": {"Nb": 8.0, "O": 68.0, "Te": 16.64, "Zr": 7.36}, "method": "One cell of this glass, which learned potentials quenched from the melt and DFT then relaxed. One cell's values scatter about the glass's. Springs kept the hot anions from pairing. So fast a quench leaves more disorder than a real glass has, and the composition may really crystallise or unmix. VASP then calculated the cells in r²SCAN+rVV10 at one k-point, without spin. A cell counts as relaxed if no force is over 0.15 eV/Å. A learned potential proposes how the ions follow a strain or a field, and directions in which it slides are pinned. That can leave one cell's modulus a fifth too high. The moduli are Voigt's averages, an upper bound. Neighbours are counted within 1.32 times the cation's usual distance to its three nearest anions, and their means are over the cations. The mean bond length averages each kind of bond's median. The formation energy is from the elements' crystals and molecules, whose runs had their own cutoff and k-meshes, with no correction. The electrons' responses are plain r²SCAN's. The spectrum is of independent electrons on a finer mesh, with the empty bands raised by HSE06's shift. Tauc's line is fitted where α is 30,000 to 200,000 per cm, and no gap is given where it ends well below the cells' lowest transitions. The index is at 633 nm, from ε∞ in a finite field, with that spectrum's dispersion.", "check_against_measurements": {"summary": "Against measurements on dense films and bulk glasses of oxides and oxynitrides, this method's mean error, and its root-mean-square error in a change, were: density 1% low and 5% (45 cases); Young's modulus 18% low and 21% (29 cases); index 1% high and 3% (34 cases); dielectric constant κ 3% low and 37% (76 cases); Tauc gap 13% low and 23% (31 cases, and 1 with no value). Over amorphous materials of all sorts, they were 1% high and 2% for 50 bond lengths, and 1% high and 13% for 53 coordination numbers. No formation energy or thermal conductivity was compared.", "properties": {"density": {"bar": "met", "least_change_taken_as_resolved": "12%"}, "Young's modulus": {"bar": "missed, with an error in a change of 21% (23% among films), against a bar of 11% and 64% for predicting no change", "least_change_taken_as_resolved": "26%"}, "refractive index": {"bar": "missed, with an error in a change of 4.1% among films, against a bar of 3.5% and 19% for predicting no change", "least_change_taken_as_resolved": "7%"}, "dielectric constant κ": {"bar": "missed, with an error in a change of 37% (45% among films), against a bar of 15% and 90% for predicting no change", "least_change_taken_as_resolved": "57%"}, "Tauc gap": {"bar": "missed, with an error in a change of 23%, against a bar of 9% and 39% for predicting no change", "least_change_taken_as_resolved": "26%"}, "mean bond length": {"bar": "missed, with an error in a change of 2.7% among films, against a bar of 2% and 22% for predicting no change", "least_change_taken_as_resolved": "4%"}, "mean coordination number": {"bar": "missed, with an error in a change of 13% (15% among films), against a bar of 10% and 69% for predicting no change", "least_change_taken_as_resolved": "17%"}}}, "atoms_in_the_cell": {"Nb": 8, "O": 68, "Te": 17, "Zr": 7}, "density_g_per_cm3": 5.22, "youngs_modulus_gpa": 61.146, "mean_coordination": 5.031, "mean_bond_length_angstrom": 2.008, "formation_energy_ev_per_atom": -2.138, "static_dielectric_constant": 26.142, "refractive_index": 2.177, "tauc_gap_ev": 3.835, "bulk_modulus_gpa": 37.401, "shear_modulus_gpa": 24.906, "electronic_dielectric_constant": 4.495, "hse06_gap_between_levels_at_gamma_ev": 3.959, "failures": [], "structure_from_the_learned_potential": {"cubic_cell_side_angstrom": 11.345, "positions_angstrom": {"Nb": [[2.011, 9.162, 3.914], [2.858, 3.495, 6.524], [7.677, 6.924, 5.526], [4.021, 6.333, 5.489], [8.848, 2.042, 8.455], [10.931, 8.881, 10.472], [11.092, 7.982, 6.52], [4.384, 10.329, 1.255]], "O": [[6.834, 6.618, 9.24], [4.003, 2.116, 7.169], [3.631, 6.472, 10.245], [7.839, 3.376, 2.189], [6.006, 0.053, 0.305], [5.158, 8.745, 0.674], [3.547, 10.529, 4.594], [9.582, 9.664, 9.319], [10.469, 9.391, 0.777], [7.644, 3.303, 9.492], [0.607, 7.631, 4.883], [7.685, 0.431, 9.176], [9.492, 3.87, 11.313], [4.81, 0.647, 2.344], [2.449, 5.33, 6.011], [7.601, 0.648, 3.283], [3.419, 9.894, 8.968], [0.135, 5.976, 1.346], [5.731, 6.81, 6.325], [5.238, 1.857, 9.376], [11.197, 5.209, 4.052], [2.955, 9.702, 2.305], [9.747, 3.605, 7.772], [3.741, 7.415, 7.72], [3.356, 4.396, 8.326], [6.984, 2.209, 7.189], [8.293, 1.09, 0.483], [5.325, 0.882, 5.302], [9.463, 7.261, 10.502], [5.018, 9.516, 6.706], [1.703, 7.483, 2.806], [1.544, 0.918, 4.516], [5.622, 9.707, 2.882], [9.413, 7.269, 5.215], [1.525, 4.975, 10.433], [3.154, 8.111, 5.189], [10.67, 0.59, 1.843], [10.24, 2.655, 4.834], [0.333, 9.783, 3.154], [10.036, 9.44, 6.705], [4.963, 4.398, 5.841], [1.233, 9.871, 5.626], [7.857, 8.117, 1.805], [9.944, 11.264, 4.498], [10.52, 6.42, 7.57], [2.435, 1.817, 2.275], [6.762, 9.479, 9.097], [1.292, 2.516, 6.771], [9.264, 0.715, 7.179], [5.467, 2.933, 3.328], [2.279, 4.394, 1.583], [8.01, 5.409, 6.811], [3.19, 11.137, 0.021], [0.804, 10.371, 10.0], [4.307, 6.156, 3.789], [10.566, 3.301, 2.129], [7.085, 5.501, 4.207], [2.203, 11.329, 7.33], [7.507, 10.77, 5.809], [7.434, 5.621, 0.347], [0.904, 7.586, 10.599], [5.777, 2.995, 0.372], [7.622, 8.246, 7.027], [10.053, 1.606, 9.755], [6.777, 8.277, 4.393], [1.159, 8.321, 7.693], [3.089, 3.01, 4.743], [0.94, 2.202, 0.005]], "Te": [[0.76, 0.567, 6.169], [2.47, 6.01, 8.848], [9.131, 5.341, 8.315], [1.952, 6.186, 0.518], [7.628, 10.84, 10.843], [11.234, 6.879, 3.085], [7.611, 7.381, 10.868], [2.389, 11.326, 9.613], [8.456, 0.998, 5.014], [6.389, 3.77, 4.774], [2.609, 2.765, 0.68], [0.236, 3.303, 3.745], [5.819, 3.579, 9.945], [6.142, 7.883, 2.499], [9.979, 10.416, 2.651], [8.895, 4.76, 1.495], [5.519, 1.077, 7.504]], "Zr": [[5.62, 10.222, 4.932], [2.861, 9.3, 6.988], [6.565, 1.738, 1.813], [5.75, 7.983, 8.057], [3.573, 1.266, 3.939], [8.376, 10.066, 7.744], [10.32, 2.024, 0.416]]}}, "structure_relaxed_by_dft": {"cubic_cell_side_angstrom": 11.385, "positions_angstrom": {"Nb": [[1.915, 9.271, 3.883], [2.89, 3.628, 6.485], [7.678, 6.899, 5.613], [4.015, 6.46, 5.476], [8.845, 1.964, 8.53], [10.939, 8.841, 10.572], [11.02, 7.929, 6.569], [4.372, 10.315, 1.253]], "O": [[7.297, 6.609, 9.158], [4.211, 2.476, 7.287], [4.557, 6.81, 9.585], [7.837, 3.347, 2.242], [6.016, 11.374, 0.375], [5.031, 8.756, 0.64], [3.526, 10.582, 4.683], [9.588, 9.444, 9.333], [10.392, 9.623, 0.695], [7.619, 3.184, 9.603], [0.493, 7.689, 4.88], [7.724, 0.311, 9.296], [9.473, 3.817, 0.017], [4.88, 0.552, 2.447], [2.443, 5.379, 5.756], [7.514, 0.61, 3.432], [3.335, 9.849, 8.868], [0.246, 5.926, 1.421], [5.738, 6.742, 6.408], [5.236, 1.714, 9.478], [11.139, 5.229, 4.08], [2.826, 9.893, 2.327], [9.665, 3.502, 7.788], [3.631, 7.505, 7.369], [3.297, 4.733, 8.188], [7.003, 2.045, 7.285], [8.329, 0.964, 0.593], [5.267, 0.897, 5.381], [9.572, 7.216, 10.81], [5.049, 9.483, 6.634], [1.6, 7.518, 2.82], [1.507, 0.982, 4.439], [5.486, 9.561, 2.913], [9.423, 7.192, 5.245], [2.309, 5.216, 10.632], [3.01, 8.197, 5.065], [10.779, 0.638, 1.913], [10.429, 2.628, 4.9], [0.125, 9.659, 3.098], [10.007, 9.41, 6.711], [4.886, 4.525, 5.65], [1.173, 10.052, 5.523], [7.871, 8.249, 1.813], [9.936, 11.281, 4.513], [10.44, 6.453, 7.716], [2.563, 1.88, 2.196], [6.718, 9.421, 9.098], [1.359, 2.596, 6.766], [9.282, 0.603, 7.272], [5.467, 2.941, 3.316], [2.346, 4.492, 1.733], [8.02, 5.36, 6.863], [3.199, 11.062, 11.32], [0.784, 10.291, 9.967], [4.43, 6.573, 3.764], [10.522, 3.306, 2.199], [7.083, 5.491, 4.208], [2.276, 0.114, 7.209], [7.493, 10.782, 5.863], [7.467, 5.596, 0.389], [0.962, 7.628, 10.933], [5.788, 2.912, 0.413], [7.618, 8.227, 7.021], [10.064, 1.554, 9.862], [6.816, 8.25, 4.397], [1.149, 8.396, 7.534], [3.14, 2.936, 4.794], [0.946, 2.438, 0.064]], "Te": [[0.77, 0.691, 6.129], [2.818, 6.377, 8.954], [9.075, 5.291, 8.408], [2.023, 6.339, 0.809], [7.637, 10.814, 10.965], [11.179, 6.917, 3.166], [7.691, 7.319, 10.924], [2.359, 11.256, 9.622], [8.464, 0.929, 5.118], [6.362, 3.793, 4.758], [2.652, 2.951, 0.682], [0.256, 3.358, 3.747], [5.798, 3.429, 10.013], [6.214, 7.8, 2.558], [9.938, 10.524, 2.616], [8.908, 4.709, 1.549], [5.413, 1.078, 7.493]], "Zr": [[5.636, 10.256, 4.899], [2.848, 9.462, 6.809], [6.573, 1.679, 1.884], [5.686, 7.928, 8.128], [3.546, 1.232, 3.91], [8.364, 10.017, 7.822], [10.392, 2.019, 0.444]]}}, "run_times": ["melt and quench on the learned potential PET-MAD-S 1.6 (with VASP's single points, to correct its pressure), 6 runs (100 atoms): 8,429 to 11,486 s each on 4 vCPUs (AMD EPYC).", "r²SCAN+rVV10 relaxation in VASP, 6 runs (100 atoms): 246 to 1,043 s each on 16 vCPUs (AMD EPYC, Intel Xeon).", "r²SCAN response to a field in VASP, 4 runs (100 atoms): 1,514 to 2,076 s each on 16 vCPUs (AMD EPYC, Intel Xeon).", "r²SCAN+rVV10 force constants in VASP, 4 runs (100 atoms): 425 to 1,130 s each on 16 vCPUs (AMD EPYC, Intel Xeon).", "r²SCAN+rVV10 elastic constants in VASP, 6 runs (100 atoms): 488 to 953 s each on 16 vCPUs (AMD EPYC, Intel Xeon).", "HSE06 levels in VASP, 4 runs (100 atoms): 232 to 320 s each on 16 vCPUs (AMD EPYC, Intel Xeon).", "r²SCAN optical spectrum in VASP, 4 runs (100 atoms): 474 to 835 s each on 16 vCPUs (AMD EPYC, Intel Xeon)."]}